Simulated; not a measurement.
{"formula": "Ti3Sn7O20", "space_group": "Cmmm", "property": "point defect", "of": {"defect": "F on O's site", "site": ["O", "8o", 0.2029, 0, 0.2987]}, "method": {"name": "r²SCAN supercell at one k-point, searched from several starting structures in PBEsol, corrected for its size, and set against HSE06's band edges", "program": "VASP 6.6.1, with our DFT code for the band edges and the permittivity, and pydefect 0.10.1 for the correction", "known_error": "Twenty donors' levels were 0.15 eV from measured ones on average, but the seven deeper than 0.1 eV were 0.4 off and the worst 1.4; formation energies were 0.5 eV off for Schottky and Frenkel pairs, nearly all in halides, and a like calculation of neutral oxygen vacancies was 0.8 eV off."}, "notes": ["Only the nearest neighbours are listed, so longer bonds may be left out. In such a compound of Ti, HSE06's gap may be too wide as well as too narrow, and the levels' depths err with it. The edges' error also passes into the formation energies of charged states, and of those with a shallow or localised carrier.", "The remaining notes are on the crystal's structure and ground state.", "The gap in r²SCAN is typically 20 to 30% too narrow, by our tests."], "caution": "Some of these results are doubtful; see the notes after them.", "values": {"host_band_gap_eV": 3.7, "stable_charges": [1, 0], "further_charges_may_be_stable": true, "transition_levels": [{"charges": "+1/0", "above_valence_band_eV": 3.19, "below_conduction_band_eV": 0.51, "kind": "electron localised at the defect"}], "formation_energy_with_fermi_level_at_valence_band_top_eV": {"+1": -2.56, "0": 0.63}, "formation_energy_with_fermi_level_in_mid_gap_eV": -0.71, "growth_for_these_energies": {"favours_the_defect": "most", "chemical_potentials_from_elements_at_0_K_eV": {"F": -3.56, "O": -2.76}, "in_equilibrium_with": ["the phases into which the crystal would decompose, in its place", "solid SnO₂ from the Materials Project", "solid TiO₂ from the Materials Project", "solid Sn₄OF₆ from the Materials Project", "solid TiSn₆F₁₆ from the Materials Project"]}, "unpaired_electrons": {"+1": 0, "0": 1}, "capture_of_a_carrier": {"charge_before": 0, "captures": "hole", "zero_phonon_line_eV": 3.19, "relaxation_energy_eV": 0.75, "mean_phonon_energy_meV": 80, "huang_rhys_factor": 9.4, "classical_barrier_to_nonradiative_capture_eV": 1.98, "emission_peak_if_radiative_eV": 2.44, "emission_width_at_300_K_eV": 0.6}}, "structure": {"cell": {"a": 6.657, "b": 6.662, "c": 15.678}, "sites": [["Ti", "2a", 0, 0, 0], ["Ti", "4l", 0, 0.5, 0.2995], ["Sn", "2c", 0.5, 0, 0.5], ["Sn", "4k", 0, 0, 0.1993], ["Sn", "4k", 0, 0, 0.3975], ["Sn", "4l", 0, 0.5, 0.0995], ["O", "4h", 0.1942, 0, 0.5], ["O", "4i", 0, 0.2972, 0], ["O", "8n", 0, 0.3088, 0.2032], ["O", "8n", 0, 0.3092, 0.3955], ["O", "8o", 0.1912, 0, 0.0959], ["O", "8o", 0.2029, 0, 0.2987]], "relaxed_in": "r²SCAN", "starting_structure": "a calculated one from the Materials Project"}, "ground_state": {"method": "r²SCAN", "program": "our DFT code", "energy_above_hull_meV_per_atom": 30, "magnetic_order": "none"}, "notes_on_the_results": {"notes": ["Charges from +1 to −1 were calculated, in a supercell of 120 atoms whose images lie 9.4 Å apart. There, at one mean-value k-point, away from Γ, VASP relaxed twelve defect structures with PBEsol, and then, with r²SCAN, the best at each charge that the defect held. A relaxation stops, often at its first step in the second functional, once it is predicted to gain under 4 meV more in the first or 8 meV in the second, and that gain is counted. One that runs out of steps may have up to 50 meV left. The size correction (after Kumagai and Oba) uses a static permittivity of 20 to 23 by axis. Of three sites it is on the one that is lowest at a charge of +1, by 0.05 and 0.43 eV in PBEsol. Its other charges were started only there, and on another site its levels may differ. Of the six sites that O has, only three were calculated.", "Aligned by the mean electrostatic potential, HSE06's valence-band top lies 0.82 eV below r²SCAN's, and its conduction-band bottom 0.52 eV above r²SCAN's, whose gap is 2.37 eV with the supercell's settings. These values leave out spin–orbit coupling, which hardly changes the ground state's gap. Unless it is said below, a deep level stays put while those edges move, so its depth changes by that edge's shift.", "At the level (+1/0) the electron is localised on a single Ti (one with 1 F and 5 O neighbours). Its energy is taken from the orbital that it fills, in the distorted cell with that orbital empty, since r²SCAN would spread it out, and moves with the conduction-band bottom from r²SCAN to HSE06. It isn't known whether the defect can turn negative, since no starting structure put a second electron into the first one's distortion.", "At a charge of +1, it has 2 Sn at 2.17 Å and 1 Ti at 2.18 Å, where O had 1 Ti at 1.98 Å and 2 Sn at 2.06 Å. At a charge of 0 the defect has the localised electron. 86% of its orbital is on one Ti. The Ti's 5 bonds to O, of 1.85 to 1.96 Å, lengthen by between 0.05 and 0.07 Å, and its bond to F, of 2.18 Å, shortens by 0.02 Å.", "These energies put the crystal 30 meV per atom above its competing phases of other formulas, which is within the functional's error, so it is taken as level with them, which narrows the chemical potentials' range or fixes them.", "At a charge of 0 the defect can capture a hole from the valence-band top, which frees 3.19 eV. The atoms then move, by 1.0 amu^½ Å in mass-weighted distance, and give 0.75 eV to phonons, so the emission peaks at 2.44 eV. Of that relaxation, 0.26 eV is the correction for the cell's size, mostly for the ions' polarisation beyond it. The motion and its forces are only those within the cell. By the forces that set off that motion, the phonons' mean energy is 80 meV, and so the Huang–Rhys factor is 9.4. That makes the band 0.58 eV wide at half its height in the cold, and 0.60 eV at 300 K. The two states' parabolas cross 2.0 eV up, which is the classical barrier to capture without light. Any error in HSE06's gap passes into these energies. Stiff modes rule the phonons' mean energy, so the Huang–Rhys factor is a lower bound. The hole is taken from its band's edge, though by this method it first traps itself in this crystal, by 0.29 eV, which would lower the zero-phonon line by as much. In our tests in GaN, this method's emission peaks were 0.15 to 0.9 eV too low.", "At a charge of −1 the extra electrons spread widely from each of the search's usual starting structures that settled in PBEsol, whose conduction band lies too low. So four distorted starting structures were relaxed again at a k-point where that band lies 0.21 eV higher. None gave a settled structure with those electrons localised in the gap. A DX centre isn't ruled out.", "By this method an electron also traps itself in the perfect crystal, by 0.29 eV, so no more than the rest of its depth binds it to the defect.", "F₂ and O₂ are taken as no richer than at 1000 K and 1 bar, and all else is at 0 K. With the Fermi level less than 2.56 eV above the valence-band top its energy is below zero, so it would form until it had pushed the Fermi level back."]}, "run_times": {"this_property": ["Our DFT code, r²SCAN single point (30 atoms, 32 k-points): 15 s on 4 vCPUs (Intel Xeon 6975P-C).", "Our DFT code, HSE06 single point with band energies (30 atoms, 36 k-points, bands at 2 k-points): 78 s on 16 vCPUs (AMD EPYC 9R45).", "Our DFT code, r²SCAN single point with band energies (30 atoms, 50 k-points, bands at 4 k-points): 11 s on 4 vCPUs (AMD EPYC 9R45).", "Our DFT code, r²SCAN DFPT Γ-point phonons, permittivity and Born charges with their ground state (30 atoms, 50 k-points, further k-points of its own for the field's response): 5.3 min on 4 vCPUs (AMD EPYC 9R45).", "pydefect, finite-size charge corrections, 17 runs: 2 to 5 s each on 4 vCPUs (AMD EPYC), summing to 51 s.", "Its runs, timed or not, include those on the perfect crystal, and any on an element, but not those behind its hull of competing phases."]}}